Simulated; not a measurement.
{"material": "amorphous Si₄₇Te₂₇Se₂₆", "nominal_atomic_percent": {"Se": 26.0, "Si": 47.0, "Te": 27.0}, "how_its_cells_were_made": "A learned potential (a NEP) cooled 6 melts of about 100 atoms (starting temperature 1200 K) at 0.7 K/ps, under 0.3 GPa, and another, PET-MAD, annealed them. VASP, in r²SCAN+rVV10 without spin, then relaxed each glass's atoms and volume at 0 K. The melts were cooled under a load, which was chosen to bring six trial glasses near their measured densities. So fast a quench leaves more disorder than a real glass has, and the composition may really crystallise or unmix.", "cell": "Number 5 of 6. One cell's values scatter about the glass's.", "atoms_in_the_cell": {"Se": 26, "Si": 47, "Te": 27}, "structure": {"method": "A learned potential's quench, last relaxed in r²SCAN+rVV10 by our DFT code.", "cubic_cell_side_angstrom": 14.379, "positions_angstrom": {"Se": [[3.56, 9.91, 4.18], [0.89, 10.14, 6.3], [13.78, 12.06, 13.44], [9.42, 10.97, 8.88], [10.47, 11.12, 1.64], [1.81, 10.76, 10.78], [4.02, 12.16, 7.23], [13.99, 10.06, 2.5], [7.99, 7.28, 10.53], [1.79, 0.01, 9.5], [7.7, 8.72, 0.65], [8.97, 4.81, 3.51], [13.28, 12.1, 8.75], [3.41, 4.49, 13.91], [2.22, 6.03, 5.37], [13.01, 1.07, 10.54], [12.29, 4.35, 8.18], [1.98, 13.4, 4.56], [12.77, 6.36, 5.13], [7.4, 11.8, 13.37], [5.2, 14.15, 1.53], [7.35, 4.55, 12.79], [14.06, 4.94, 13.74], [10.98, 14.13, 7.39], [10.51, 7.55, 7.94], [7.27, 1.15, 13.22]], "Si": [[6.7, 8.02, 4.55], [9.27, 4.62, 5.79], [5.75, 10.66, 7.03], [8.99, 0.76, 6.83], [10.09, 2.45, 5.71], [2.61, 11.44, 5.58], [8.91, 6.17, 12.35], [12.14, 11.27, 3.22], [9.02, 6.05, 8.91], [7.53, 5.18, 7.29], [1.29, 3.96, 4.92], [10.04, 2.75, 3.41], [12.49, 8.37, 13.78], [2.55, 2.84, 12.62], [1.86, 6.98, 11.38], [8.06, 13.64, 12.12], [5.95, 6.68, 6.31], [1.92, 14.37, 11.81], [10.45, 4.31, 9.76], [10.87, 0.27, 10.7], [14.02, 1.08, 6.76], [9.49, 2.19, 10.25], [13.98, 14.3, 8.84], [11.0, 5.16, 11.92], [7.85, 1.46, 8.77], [1.54, 12.19, 12.56], [14.18, 13.63, 5.21], [7.52, 12.02, 7.96], [13.3, 4.12, 4.78], [4.41, 5.67, 4.73], [8.67, 2.73, 12.38], [7.55, 13.67, 9.7], [1.91, 9.46, 14.19], [12.32, 2.7, 6.42], [12.92, 6.48, 12.46], [6.44, 1.23, 2.55], [4.61, 3.49, 3.75], [8.66, 9.9, 2.41], [9.89, 13.21, 9.17], [2.63, 9.04, 12.02], [5.32, 11.29, 12.58], [5.79, 10.14, 4.71], [1.7, 5.95, 13.51], [9.47, 7.81, 13.94], [14.05, 10.05, 0.18], [11.15, 5.83, 6.61], [13.62, 11.7, 6.49]], "Te": [[2.07, 7.4, 1.2], [11.24, 7.12, 1.22], [6.16, 3.37, 8.49], [1.57, 3.72, 10.48], [3.24, 11.7, 0.08], [5.34, 6.98, 2.72], [10.94, 3.12, 13.45], [7.89, 13.19, 5.7], [0.67, 1.41, 13.51], [2.27, 2.96, 2.86], [5.12, 8.79, 12.3], [5.78, 1.65, 5.01], [4.97, 12.48, 10.5], [8.98, 0.83, 2.19], [3.45, 5.66, 9.98], [12.46, 3.13, 2.61], [6.05, 3.58, 1.69], [13.99, 7.28, 10.31], [10.67, 9.41, 12.38], [5.13, 8.37, 8.06], [6.71, 11.47, 2.76], [1.71, 2.52, 6.96], [4.19, 1.0, 12.09], [10.48, 13.58, 12.93], [9.17, 8.37, 4.35], [11.55, 10.57, 5.59], [12.58, 13.77, 3.28]]}}, "density": {"method": "The volume that VASP's r²SCAN+rVV10 gave after the learned potential's quench.", "known_error": "It was about 4% under the measured density in 32 chalcogenide glasses and films.", "g_per_cm3": 3.81}, "thermal_conductivity": {"method": "Calculated by the harmonic theory of Allen and Feldman, in r²SCAN+rVV10 without spin, by our plane-wave PAW DFT code. That relaxed the cell's atoms again at its volume, to 0.003 eV/Å, and found its force constants by perturbation theory, at 300 eV and Γ. They were interpolated to 4×4×4 wavevectors, with the long-ranged forces of the Born charges. A mode's diffusivity sums its couplings to the others by the heat flux, and we gave that sum's delta function a Gaussian's standard deviation of 0.51 meV, which is four spacings of the lower half of the modes. The modes have Bose–Einstein statistics, and the structure is frozen at every temperature. Anharmonicity, the long free paths of sound waves, any electrons' heat and a film's interfaces are left out.", "known_error": "It usually reads low, and it failed its check on changes. For about 35 chalcogenide glasses and films at room temperature, it gave a median of about 0.75 of the measured value, and 0.6 to 1.15 for eight in ten. Most bulk selenides read about 0.7, as did Ge₂Sb₂Te₅, the best-measured film, while one laboratory's films and two Te-rich glasses mostly read high. It followed the changes among bulk Ge–Ga–Se glasses, but among like tellurides it did worse than assuming none. Other temperatures are unchecked, and many such glasses soften or crystallise below 600 K.", "at_300_k_w_per_m_k": 0.157, "along_x_y_and_z_at_300_k_w_per_m_k": [0.18, 0.175, 0.116], "by_temperature_w_per_m_k": {"100 K": 0.129, "150 K": 0.142, "200 K": 0.15, "250 K": 0.154, "300 K": 0.157, "400 K": 0.16, "500 K": 0.162, "600 K": 0.163}}, "dielectric_response": {"method": "Perturbation theory in r²SCAN+rVV10 by our DFT code, on one shifted k-point, with the ions' part from the harmonic modes at Γ. One soft mode can dominate that part in a cell.", "known_error": "These weren't checked against measurements, and defect levels in a quenched cell's gap can inflate them. In 99 chalcogenide cells the electronic constant was a median 6% above that of a method in VASP, and the static one 9%.", "electronic_dielectric_constant": 7.83, "static_dielectric_constant": 9.89, "mean_born_charges_e": {"Se": -1.44, "Si": 1.34, "Te": -0.95}}, "run_times": ["r²SCAN+rVV10 relaxation, perturbation theory with a field and Allen–Feldman sums in our DFT code (100 atoms): 683 s on 16 vCPUs (AMD EPYC)."]}